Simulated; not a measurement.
{"formula": "Zr6IrIn", "space_group": "R-3", "property": "orbital make-up of the electronic states", "method": {"name": "r²SCAN, with Löwdin's projections of the states", "program": "our DFT code", "known_error": "In our tests on 61 crystals, our DFT code and VASP agreed within 0.05 eV on a centre and 1 point on a share nine times in ten, but another choice of orbitals often changes a share by 10 to 60% of itself, and typically moves a centre by 0.1 eV, or by 0.3 for an early metal's d and 0.7 for a metal's p."}, "notes": ["Our DFT code projects the states on free atoms' orbitals, made orthogonal by Löwdin's method, and our own script averages over energy, so counts and shares are approximate.", "A shell's centre is the mean energy of the middle 80% of its filled states, over all its element's atoms, and its marks are the means around their 10% and 90% points. Its count includes its share of the bonds, so a formally empty shell has one too.", "Energies are from the Fermi level, and states are counted down to −12 eV, or −17 for Zr 4d, In 5s and In 5p. A shell may have gaps between its marks, so its centre is a mean and needn't be a level. Weight in a distant band can pull a mark far out, and the centre too.", "Densities of states are of both spins, and are converged to about 5%, except beside narrow peaks and in dips. Those at the Fermi level are averaged over about 0.1 eV, so beside a steep edge they take in its tail.", "The rest of the states lies in shells that aren't named, such as most elements' outer s, or in no orbital, as between the atoms. Most metals' empty p shells aren't projected on, so their neighbours' counts and shares take in part of that weight.", "These states are calculated without spin–orbit coupling, which would split In 5p and Ir 5d."], "structure": {"cell": {"a": 8.136, "c": 8.981}, "sites": [["Zr", "18f", 0.0125, 0.2427, 0.2235], ["Ir", "3a", 0, 0, 0], ["In", "3b", 0, 0, 0.5]], "relaxed_in": "r²SCAN", "starting_structure": "a calculated one from the Alexandria database"}, "values": {"filled_shells": {"Zr 4d": {"electrons_per_atom": 3.1, "centre_eV": -1.62, "lower_mark_eV": -3.8, "upper_mark_eV": -0.3}, "Ir 5d": {"electrons_per_atom": 7.9, "centre_eV": -3.2, "lower_mark_eV": -3.8, "upper_mark_eV": -1.9}, "In 5s": {"electrons_per_atom": 1.1, "centre_eV": -6.25, "lower_mark_eV": -6.9, "upper_mark_eV": -3.9}, "In 5p": {"electrons_per_atom": 2.5, "centre_eV": -2.27, "lower_mark_eV": -3.9, "upper_mark_eV": -0.8}}, "states_at_the_fermi_level_per_eV_per_atom": 1.02, "mean_states_per_eV_per_atom_in_ranges_from_the_fermi_level": {"−1.5 to 0 eV": 1.04, "−0.3 to 0 eV": 1.03, "0 to 0.3 eV": 0.86, "0 to 1.5 eV": 0.88}, "shares_at_the_fermi_level_percent": {"Zr 4d": 79, "Ir 5d": 4, "In 5p": 4, "the rest": 12}, "states_at_the_fermi_level_per_eV_per_atom_of_its_element": {"Zr 4d": 1.08, "Ir 5d": 0.35, "In 5s": 0.036, "In 5p": 0.31}}, "ground_state": {"method": "r²SCAN", "program": "our DFT code", "energy_above_hull_meV_per_atom": 66, "magnetic_order": "none"}, "notes_on_the_results": {"notes": ["Within 1.5 eV of the Fermi level the density of states, per eV and atom and averaged over about 0.1 eV, is highest (1.26) at −1.35 eV. Within 1.5 eV of the Fermi level it is lowest (0.69) at +0.85 eV."]}, "run_times": {"this_property": ["Our DFT code, r²SCAN single point with density of states (8 atoms, 7×7×7 k-mesh, 12×12×12 k-mesh for the density of states): 23 s on 16 vCPUs (AMD EPYC)."]}}